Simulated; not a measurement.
{"material": "amorphous Si₉₂Sc₈ oxynitride with 36% N", "family": "silicate, aluminate and oxynitride glasses", "design": {"Al": 0, "Mg": 0, "Sr": 0, "La": 0, "Y": 0, "Sc": 8, "Ta": 0, "Ti": 0, "nitrogen": 36}, "nominal_atomic_percent": {"Si": 34.57, "Sc": 3.01, "O": 39.95, "N": 22.47}, "method": "A learned potential (a NEP fitted to r²SCAN) cooled 16 melts of about 400 atoms from 4244 K at 7 K/ps in LAMMPS. Anions were kept from pairing in the melts, and any percentage of N in the name is of the anions. The densities and neighbours are the potential's, at 300 K, over the 16 that stayed amorphous. The mean coordination counts the anions around a cation, which lie within 2.75 Å of Sc and 2.1 Å of Si, or 0.1 Å more for nitrogen. The neighbours are counted in the same way. The rest are means over small cells, which the potential quenched faster. r²SCAN in the DFT code relaxed the atoms without spin, in a cell whose volume the potential had set, and HSE06 was run on the result. A gap lies between a cell's highest filled and lowest empty levels at Γ, so tail and defect states count. The formation energy is from the elements' crystals and O₂ and N₂ molecules, with no correction. The quench is many orders of magnitude faster than any real melt's, and the glass has no hydrogen or pores, so a deposited film may be denser or lighter. This composition may crystallise, unmix or lose nitrogen when it is really melted.", "check_against_measurements": {"summary": "This method's density was compared with 56 measurements on bulk silicate, aluminate and oxynitride glasses, of which 23 were new after the potential's last refit. It was 4% low on average and 11% low at worst, in the only glass with Ta, and a change between two glasses was off by 3.7% (root mean square). Only one glass had Ti, and every one with nitrogen also had Mg, Sr, Sc, Y or La. The number density is the same quantity over the known mean mass, so it has the same errors. No deposited film was compared, and nor was any gap, formation energy or coordination number.", "properties": {"density": {"bar": "met", "least_change_taken_as_resolved": "8%"}, "number density": {"bar": "met", "least_change_taken_as_resolved": "8%"}}}, "density_g_per_cm3": {"mean": 2.661, "standard_error": 0.009}, "atoms_per_nm3": {"mean": 77.786, "standard_error": 0.27}, "mean_coordination": {"mean": 4.092, "standard_error": 0.005}, "formation_energy_ev_per_atom": {"mean": -2.184, "standard_error": 0.012}, "r2scan_gap_ev": {"mean": 3.505, "standard_error": 0.155}, "hse06_gap_ev": {"mean": 4.646, "standard_error": 0.184}, "each_glass_density_g_per_cm3": [2.68, 2.667, 2.64, 2.631, 2.69, 2.598, 2.731, 2.649, 2.675, 2.672, 2.582, 2.67, 2.68, 2.69, 2.679, 2.636], "neighbours": {"Sc": {"O": {"number": 3.172, "distance_angstrom": 2.176}, "N": {"number": 1.99, "distance_angstrom": 2.226}}, "Si": {"O": {"number": 2.194, "distance_angstrom": 1.638}, "N": {"number": 1.805, "distance_angstrom": 1.736}}}, "small_cells": {"asked": 6, "relaxed": 6, "with_hse06": 6, "whose_relaxation_ended_early": 0, "with_crystalline_order": 0}, "run_times": ["a learned potential's quench at 7 K/ps in LAMMPS, 4 melts to a run, 4 runs (399 to 402 atoms): 4,340 to 5,658 s each on 4 vCPUs (AMD EPYC).", "a learned potential's quench of 6 small cells in LAMMPS (80 atoms): 275 s on 4 vCPUs (AMD EPYC).", "r²SCAN relaxation, 6 runs (77 to 82 atoms): 17 to 62 s each on 16 vCPUs (AMD EPYC, Intel Xeon).", "r²SCAN single point, 6 runs (77 to 82 atoms): 5 to 33 s each on 16 vCPUs (AMD EPYC, Intel Xeon).", "HSE06 single point, 6 runs (77 to 82 atoms): 10 to 36 s each on 16 vCPUs (AMD EPYC, Intel Xeon)."]}